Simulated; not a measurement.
{"material": "amorphous Al₀.₆Si₀.₄O₁.₀₃N₀.₄₄ on InP", "family": "amorphous insulators on silicon, germanium and other cubic channels", "design": {"channel": "InP", "host": "Al", "guest": "Si", "share": 0.4, "nitrogen": 0.3}, "what": "one periodic stack of amorphous Al₀.₆Si₀.₄O₁.₀₃N₀.₄₄ and InP(001), with two interfaces", "formula": "Al42In48N34O80P40Si28", "method": "A stack is periodic, with two abrupt interfaces on InP(001), and has no native oxide, interlayer, hydrogen or fixed charge. Both of the channel's faces end in In. The insulator has just enough extra anions to take the electrons of the faces' cut bonds. The insulator was melted and quenched between the faces by the learned potential PET-MAD, with every mass set to 25 u, under restraints that keep the channel whole, its back bonds free of anions, the anions apart and the film unpolarised. Then r²SCAN relaxed it for up to about eight steps at one k-point, with the channel's inner planes held, and lined up the two sides by the potentials at their atoms. The insulator's edges are medians over 6 cells of the glass alone, which PET-MAD quenched and r²SCAN relaxed. They are from PBE0 with 1/ε∞ of exact exchange, in one snapshot of PET-MAD's zero-point and 300 K vibrations. The channel's edges are HSE06's at r²SCAN's lattice, with the valence edge raised as spin–orbit coupling raises r²SCAN's. The code is our DFT code, but for the channel's lattice and spin–orbit shift and the glass's ε∞, which are VASP's.", "check_against_measurements": {"summary": "This method failed its check, against internal photoemission from one group on 12 channels and photoemission from seven groups on silicon. Between channels, a change in the insulator's conduction edge over the channel's valence edge was 0.68 eV off (root mean square), where 0.5 was allowed and predicting no change gives 0.70. A change of insulator was 0.69 eV off for electrons, against 0.64, and 0.87 for holes, against 0.92. Without silica, both were about twice as far off as predicting no change. Against internal photoemission, the conduction edges of insulators other than silica lay 0.5 eV too low on silicon, on average, and 0.5 eV too high on germanium. Barriers for holes were 0.7 eV too high on average, and Al₂O₃'s and HfO₂'s on silicon 0.9 to 2.3 eV too high. Nine of the alloy channels weren't compared, SiGe among them. The channel's gap, which the barrier for electrons subtracts, is unchecked, as are the density, the permittivity and the bonds.", "properties": {}}, "caveats": ["The potential feels no long-range field, and it sets where the ions near the interface end up, and so the interface's dipole. Melting eight pairs again in r²SCAN moved their mean barriers by up to 0.7 eV, and the standard errors leave that out.", "A stack has a gap if r²SCAN gives it over 0.3 eV at its one k-point. The others are averaged in, and the mean is unsound if they are the majority.", "By our own rule, a cell is partly crystallised if its cations' strongest Bragg peak is over half a perfect crystal's. Glassy ones have 0.15 to 0.4 of it, and some lie between.", "The hybrid's gaps of these glasses can miss those of real films by about 2 eV either way. Silica's is 9.9 eV against a measured 8.9 (Afanas'ev and Stesmans, 2000)."], "against_photoemission": "This very pair wasn't compared. In the check's Al₂O₃ on InP, the insulator's conduction edge over the channel's valence edge is within 0.1 eV of one group's measured value, and the barrier for holes is 1.08 eV above what follows from that group's gap of the insulator. Nitrogen moves the valence edge, and this design may miss by another amount.", "this_stack": {"electron_barrier_ev": 3.482, "hole_barrier_ev": 1.496, "r2scan_gap_at_one_k_point_ev": 0.621}, "mean_of_all_stacks": {"electron_barrier_ev": 3.11, "hole_barrier_ev": 1.859, "percent_with_a_gap": 80.0}, "partly_crystallised": false, "strongest_bragg_peak_of_the_cations": 0.149, "mean_atom_of_the_channel_faces": {"bonds_to_insulator_anions": 1.938, "bonds_to_insulator_cations": 0.25, "bonds_along_the_face": 0.0, "share_with_under_four_bonds": 0.25}, "largest_force_left_ev_angstrom": 0.073, "quench_ps": 13.8, "structure_from_learned_potential": {"lattice_angstrom": [[11.81, 0.0, 0.0], [0.0, 11.81, 0.0], [0.0, 0.0, 33.078]], "sites_fractional": [["In", 0.0218, 0.0197, 0.4475], ["In", 0.2745, 0.2472, 0.4455], ["In", 0.0492, 0.535, 0.4351], ["In", 0.2463, 0.7775, 0.4387], ["In", 0.4943, 0.9852, 0.435], ["In", 0.7042, 0.2217, 0.456], ["In", 0.506, 0.5306, 0.44], ["In", 0.7416, 0.6996, 0.4506], ["P", 0.1397, 0.3704, 0.4022], ["P", 0.3774, 0.123, 0.3955], ["P", 0.1184, 0.8961, 0.3945], ["P", 0.3667, 0.6329, 0.3987], ["P", 0.6176, 0.3725, 0.4059], ["P", 0.8635, 0.1288, 0.4101], ["P", 0.6429, 0.8592, 0.4045], ["P", 0.8726, 0.6112, 0.3994], ["In", 0.9956, 0.2484, 0.3601], ["In", 0.2517, 0.0039, 0.3527], ["In", 0.9973, 0.7523, 0.3577], ["In", 0.2514, 0.4993, 0.3547], ["In", 0.5019, 0.2533, 0.3557], ["In", 0.7553, 0.9999, 0.359], ["In", 0.5053, 0.753, 0.3566], ["In", 0.7434, 0.4914, 0.3563], ["P", 0.125, 0.125, 0.3124], ["P", 0.375, 0.375, 0.3124], ["P", 0.125, 0.625, 0.3124], ["P", 0.375, 0.875, 0.3124], ["P", 0.625, 0.125, 0.3124], ["P", 0.875, 0.375, 0.3124], ["P", 0.625, 0.625, 0.3124], ["P", 0.875, 0.875, 0.3124], ["In", 0.0, 0.0, 0.2678], ["In", 0.25, 0.25, 0.2678], ["In", 0.0, 0.5, 0.2678], ["In", 0.25, 0.75, 0.2678], ["In", 0.5, 0.0, 0.2678], ["In", 0.75, 0.25, 0.2678], ["In", 0.5, 0.5, 0.2678], ["In", 0.75, 0.75, 0.2678], ["P", 0.125, 0.375, 0.2231], ["P", 0.375, 0.125, 0.2231], ["P", 0.125, 0.875, 0.2231], ["P", 0.375, 0.625, 0.2231], ["P", 0.625, 0.375, 0.2231], ["P", 0.875, 0.125, 0.2231], ["P", 0.625, 0.875, 0.2231], ["P", 0.875, 0.625, 0.2231], ["In", 0.0, 0.25, 0.1785], ["In", 0.25, 0.0, 0.1785], ["In", 0.0, 0.75, 0.1785], ["In", 0.25, 0.5, 0.1785], ["In", 0.5, 0.25, 0.1785], ["In", 0.75, 0.0, 0.1785], ["In", 0.5, 0.75, 0.1785], ["In", 0.75, 0.5, 0.1785], ["P", 0.125, 0.125, 0.1339], ["P", 0.375, 0.375, 0.1339], ["P", 0.125, 0.625, 0.1339], ["P", 0.375, 0.875, 0.1339], ["P", 0.625, 0.125, 0.1339], ["P", 0.875, 0.375, 0.1339], ["P", 0.625, 0.625, 0.1339], ["P", 0.875, 0.875, 0.1339], ["In", 0.9949, 0.0076, 0.0911], ["In", 0.246, 0.2561, 0.0886], ["In", 0.0098, 0.4922, 0.0898], ["In", 0.2647, 0.7377, 0.0889], ["In", 0.5021, 0.0009, 0.0896], ["In", 0.748, 0.2498, 0.0859], ["In", 0.4975, 0.5008, 0.0884], ["In", 0.748, 0.7523, 0.0911], ["P", 0.1363, 0.3862, 0.0384], ["P", 0.3823, 0.1371, 0.0467], ["P", 0.136, 0.8822, 0.0553], ["P", 0.3776, 0.614, 0.037], ["P", 0.616, 0.3784, 0.0408], ["P", 0.8835, 0.1278, 0.0409], ["P", 0.6335, 0.8804, 0.0444], ["P", 0.8812, 0.6257, 0.051], ["In", 0.9914, 0.2756, 0.997], ["In", 0.2477, 0.007, 0.0116], ["In", 0.0158, 0.7516, 0.0146], ["In", 0.2453, 0.5009, 0.9788], ["In", 0.4713, 0.2781, 0.9948], ["In", 0.7831, 0.9791, 0.9979], ["In", 0.5311, 0.7306, 0.0034], ["In", 0.7575, 0.511, 0.0059], ["N", 0.1735, 0.2155, 0.8006], ["O", 0.4858, 0.6759, 0.5738], ["O", 0.3858, 0.2665, 0.4905], ["N", 0.3106, 0.4947, 0.6651], ["O", 0.6608, 0.0011, 0.9551], ["N", 0.1177, 0.0288, 0.8552], ["N", 0.6064, 0.6018, 0.4864], ["O", 0.346, 0.8067, 0.9419], ["Al", 0.8657, 0.0619, 0.6004], ["O", 0.5439, 0.7667, 0.9066], ["N", 0.5796, 0.0335, 0.6069], ["Si", 0.5485, 0.1699, 0.6749], ["O", 0.2949, 0.1811, 0.8907], ["Al", 0.119, 0.8735, 0.8689], ["Al", 0.6445, 0.396, 0.6284], ["Si", 0.5905, 0.6865, 0.8696], ["O", 0.384, 0.0342, 0.5239], ["O", 0.5339, 0.2437, 0.7175], ["N", 0.9573, 0.8757, 0.8602], ["N", 0.0499, 0.9098, 0.4965], ["O", 0.9563, 0.0187, 0.9189], ["O", 0.3905, 0.0827, 0.7396], ["N", 0.6978, 0.6325, 0.7644], ["Al", 0.9783, 0.4576, 0.6922], ["N", 0.0641, 0.4304, 0.7999], ["Al", 0.8264, 0.5493, 0.764], ["O", 0.1212, 0.1758, 0.4678], ["O", 0.1154, 0.4484, 0.7152], ["Al", 0.3445, 0.3208, 0.9044], ["Al", 0.9649, 0.872, 0.9308], ["Si", 0.0488, 0.6298, 0.5795], ["Si", 0.049, 0.291, 0.8066], ["Si", 0.4794, 0.8333, 0.6705], ["Al", 0.7909, 0.3611, 0.8068], ["O", 0.0465, 0.7199, 0.6151], ["N", 0.279, 0.4517, 0.763], ["Al", 0.8828, 0.0999, 0.793], ["O", 0.7707, 0.6559, 0.6435], ["N", 0.8169, 0.0275, 0.7504], ["Al", 0.1536, 0.7587, 0.645], ["O", 0.3693, 0.8112, 0.8609], ["Si", 0.0049, 0.3334, 0.899], ["O", 0.0487, 0.2588, 0.8593], ["Al", 0.6686, 0.0011, 0.7417], ["Al", 0.9946, 0.5299, 0.8376], ["O", 0.6422, 0.8583, 0.7546], ["Si", 0.9312, 0.9454, 0.7418], ["O", 0.2705, 0.6903, 0.6184], ["Al", 0.1439, 0.9752, 0.7966], ["O", 0.585, 0.4727, 0.5572], ["Si", 0.358, 0.9482, 0.7472], ["Al", 0.5807, 0.7089, 0.5304], ["Si", 0.573, 0.0657, 0.9261], ["N", 0.9332, 0.5761, 0.726], ["O", 0.1528, 0.6805, 0.9869], ["Al", 0.2027, 0.6894, 0.8072], ["Al", 0.3521, 0.0808, 0.9252], ["N", 0.5234, 0.4766, 0.8023], ["Si", 0.2424, 0.5255, 0.8781], ["N", 0.5564, 0.5275, 0.635], ["N", 0.9117, 0.2563, 0.7874], ["O", 0.8541, 0.4925, 0.8153], ["O", 0.9924, 0.4616, 0.8851], ["N", 0.2537, 0.5869, 0.9235], ["O", 0.2851, 0.0534, 0.5996], ["N", 0.7463, 0.3991, 0.7535], ["Si", 0.631, 0.1659, 0.5918], ["Si", 0.4951, 0.5335, 0.5866], ["O", 0.369, 0.4926, 0.582], ["N", 0.3736, 0.8763, 0.4644], ["O", 0.2399, 0.0404, 0.9541], ["Al", 0.7955, 0.3848, 0.9362], ["O", 0.5487, 0.5604, 0.8789], ["O", 0.9367, 0.3685, 0.567], ["N", 0.2175, 0.95, 0.7466], ["O", 0.3547, 0.5269, 0.8483], ["O", 0.81, 0.5296, 0.5152], ["O", 0.5419, 0.2036, 0.5563], ["O", 0.7244, 0.6746, 0.8805], ["O", 0.3527, 0.3559, 0.9576], ["O", 0.8707, 0.7322, 0.5005], ["O", 0.1228, 0.0885, 0.5373], ["Al", 0.2591, 0.415, 0.706], ["Si", 0.6628, 0.9796, 0.6453], ["N", 0.4153, 0.1315, 0.6607], ["N", 0.6411, 0.1559, 0.8948], ["O", 0.4124, 0.9019, 0.7889], ["Al", 0.8416, 0.2719, 0.5448], ["O", 0.2263, 0.3896, 0.8837], ["O", 0.4904, 0.5285, 0.728], ["O", 0.9002, 0.6129, 0.5784], ["O", 0.9583, 0.5215, 0.6457], ["Si", 0.8461, 0.5567, 0.6236], ["N", 0.1464, 0.8263, 0.8179], ["O", 0.4222, 0.248, 0.7882], ["Al", 0.0377, 0.2176, 0.656], ["Al", 0.4027, 0.5373, 0.7762], ["N", 0.5639, 0.7471, 0.8236], ["O", 0.5356, 0.8463, 0.5217], ["O", 0.0058, 0.0119, 0.7806], ["O", 0.1134, 0.8212, 0.9193], ["O", 0.73, 0.3252, 0.5078], ["Si", 0.0689, 0.3753, 0.579], ["O", 0.1264, 0.9287, 0.5779], ["Al", 0.8551, 0.2946, 0.7344], ["O", 0.6555, 0.3666, 0.9239], ["O", 0.9282, 0.8793, 0.9832], ["O", 0.1003, 0.3089, 0.6202], ["N", 0.0996, 0.6873, 0.4537], ["Si", 0.43, 0.8451, 0.9053], ["Al", 0.7625, 0.6616, 0.9331], ["Si", 0.678, 0.7606, 0.7867], ["O", 0.1572, 0.596, 0.8478], ["O", 0.2756, 0.2721, 0.7197], ["N", 0.7712, 0.1744, 0.5795], ["N", 0.4762, 0.3442, 0.8751], ["O", 0.7092, 0.3044, 0.8475], ["Al", 0.6165, 0.4998, 0.7599], ["O", 0.9116, 0.9823, 0.5588], ["Si", 0.4944, 0.1726, 0.7579], ["O", 0.9401, 0.2011, 0.5118], ["O", 0.4874, 0.6959, 0.6716], ["N", 0.9599, 0.8068, 0.7551], ["Si", 0.4118, 0.8961, 0.5118], ["Al", 0.2577, 0.5277, 0.6146], ["N", 0.6257, 0.0478, 0.6886], ["O", 0.1294, 0.3119, 0.5377], ["Si", 0.0758, 0.2054, 0.5138], ["Al", 0.2875, 0.2917, 0.7745], ["Al", 0.2499, 0.9987, 0.5532], ["Al", 0.9852, 0.7978, 0.8102], ["Al", 0.7823, 0.1845, 0.8751], ["O", 0.1026, 0.746, 0.696], ["O", 0.71, 0.7023, 0.555], ["N", 0.4632, 0.9829, 0.9075], ["N", 0.6085, 0.2521, 0.6363], ["Al", 0.2967, 0.1483, 0.6927], ["N", 0.9448, 0.3015, 0.6911], ["O", 0.1644, 0.1281, 0.6688], ["Al", 0.4722, 0.1653, 0.5126], ["Al", 0.4247, 0.039, 0.6189], ["O", 0.6162, 0.8394, 0.6558], ["Al", 0.8453, 0.7594, 0.8636], ["O", 0.8351, 0.3501, 0.986], ["O", 0.8178, 0.5295, 0.9435], ["Si", 0.8242, 0.6489, 0.5371], ["O", 0.3537, 0.6859, 0.7929], ["O", 0.5708, 0.1123, 0.4747], ["N", 0.1238, 0.5096, 0.5858], ["Al", 0.1433, 0.0273, 0.6266], ["Si", 0.0209, 0.6884, 0.7335], ["O", 0.4166, 0.8796, 0.7091], ["Si", 0.4818, 0.4704, 0.85], ["O", 0.7693, 0.4501, 0.6127], ["Si", 0.0351, 0.9678, 0.5426], ["Si", 0.1378, 0.4943, 0.7634], ["Si", 0.6054, 0.2945, 0.886], ["O", 0.669, 0.6609, 0.9751], ["Si", 0.9662, 0.0174, 0.8695], ["Al", 0.1803, 0.1709, 0.8554], ["O", 0.9498, 0.6723, 0.8375], ["Al", 0.3698, 0.7695, 0.5912], ["O", 0.0646, 0.3014, 0.9408], ["O", 0.7821, 0.802, 0.8164], ["O", 0.1825, 0.9029, 0.655], ["O", 0.0019, 0.0983, 0.6229], ["Si", 0.4291, 0.7893, 0.8162], ["Al", 0.6779, 0.467, 0.5157], ["Al", 0.4479, 0.5461, 0.6774], ["O", 0.8657, 0.7629, 0.9201], ["O", 0.5945, 0.0957, 0.774], ["O", 0.8694, 0.2868, 0.9041], ["O", 0.4751, 0.1531, 0.9493], ["N", 0.867, 0.0931, 0.8467], ["Al", 0.1286, 0.9012, 0.7056], ["O", 0.999, 0.9681, 0.7006], ["O", 0.3248, 0.8515, 0.549], ["Al", 0.0241, 0.7574, 0.4944], ["N", 0.1233, 0.6354, 0.7653], ["Al", 0.6296, 0.6752, 0.6484], ["Al", 0.2167, 0.7274, 0.9417], ["O", 0.0675, 0.6888, 0.5372], ["O", 0.7927, 0.9736, 0.6337], ["O", 0.4154, 0.8738, 0.6283]]}, "structure_after_r2scan": {"lattice_angstrom": [[11.81, 0.0, 0.0], [0.0, 11.81, 0.0], [0.0, 0.0, 33.078]], "sites_fractional": [["In", 0.0188, 0.0168, 0.4498], ["In", 0.2705, 0.242, 0.4479], ["In", 0.0462, 0.5307, 0.4376], ["In", 0.2427, 0.7758, 0.4419], ["In", 0.4914, 0.9836, 0.4374], ["In", 0.7014, 0.2181, 0.4583], ["In", 0.5048, 0.5287, 0.4404], ["In", 0.7374, 0.6968, 0.4528], ["P", 0.1401, 0.3687, 0.4033], ["P", 0.3756, 0.1213, 0.3967], ["P", 0.1165, 0.8946, 0.396], ["P", 0.3651, 0.6337, 0.3997], ["P", 0.6179, 0.3701, 0.4068], ["P", 0.8613, 0.127, 0.4115], ["P", 0.6409, 0.8583, 0.4063], ["P", 0.8712, 0.6113, 0.4012], ["In", 0.9946, 0.2471, 0.361], ["In", 0.25, 0.002, 0.3535], ["In", 0.9958, 0.7508, 0.3584], ["In", 0.2511, 0.4989, 0.3555], ["In", 0.5005, 0.2521, 0.3565], ["In", 0.7538, 0.9982, 0.3599], ["In", 0.505, 0.7527, 0.3574], ["In", 0.7436, 0.4913, 0.3573], ["P", 0.125, 0.125, 0.3124], ["P", 0.375, 0.375, 0.3124], ["P", 0.125, 0.625, 0.3124], ["P", 0.375, 0.875, 0.3124], ["P", 0.625, 0.125, 0.3124], ["P", 0.875, 0.375, 0.3124], ["P", 0.625, 0.625, 0.3124], ["P", 0.875, 0.875, 0.3124], ["In", 0.0, 0.0, 0.2678], ["In", 0.25, 0.25, 0.2678], ["In", 0.0, 0.5, 0.2678], ["In", 0.25, 0.75, 0.2678], ["In", 0.5, 0.0, 0.2678], ["In", 0.75, 0.25, 0.2678], ["In", 0.5, 0.5, 0.2678], ["In", 0.75, 0.75, 0.2678], ["P", 0.125, 0.375, 0.2231], ["P", 0.375, 0.125, 0.2231], ["P", 0.125, 0.875, 0.2231], ["P", 0.375, 0.625, 0.2231], ["P", 0.625, 0.375, 0.2231], ["P", 0.875, 0.125, 0.2231], ["P", 0.625, 0.875, 0.2231], ["P", 0.875, 0.625, 0.2231], ["In", 0.0, 0.25, 0.1785], ["In", 0.25, 0.0, 0.1785], ["In", 0.0, 0.75, 0.1785], ["In", 0.25, 0.5, 0.1785], ["In", 0.5, 0.25, 0.1785], ["In", 0.75, 0.0, 0.1785], ["In", 0.5, 0.75, 0.1785], ["In", 0.75, 0.5, 0.1785], ["P", 0.125, 0.125, 0.1339], ["P", 0.375, 0.375, 0.1339], ["P", 0.125, 0.625, 0.1339], ["P", 0.375, 0.875, 0.1339], ["P", 0.625, 0.125, 0.1339], ["P", 0.875, 0.375, 0.1339], ["P", 0.625, 0.625, 0.1339], ["P", 0.875, 0.875, 0.1339], ["In", 0.9931, 0.0086, 0.0913], ["In", 0.2505, 0.2519, 0.0879], ["In", 0.0097, 0.4919, 0.0898], ["In", 0.2636, 0.738, 0.088], ["In", 0.5004, 0.0025, 0.0888], ["In", 0.748, 0.2487, 0.0856], ["In", 0.4946, 0.503, 0.0877], ["In", 0.7434, 0.7544, 0.0904], ["P", 0.1327, 0.3799, 0.0396], ["P", 0.3892, 0.1407, 0.0443], ["P", 0.1341, 0.8841, 0.0559], ["P", 0.3738, 0.6125, 0.0363], ["P", 0.6126, 0.3755, 0.042], ["P", 0.8763, 0.1206, 0.0406], ["P", 0.6232, 0.8754, 0.0431], ["P", 0.8775, 0.624, 0.0523], ["In", 0.9866, 0.2684, 0.9991], ["In", 0.2511, 0.0068, 0.0128], ["In", 0.0097, 0.7527, 0.0168], ["In", 0.2381, 0.4908, 0.9813], ["In", 0.4879, 0.2804, 0.9876], ["In", 0.7746, 0.9696, 0.9977], ["In", 0.5189, 0.7314, 0.9968], ["In", 0.752, 0.5086, 0.0085], ["N", 0.1636, 0.2075, 0.8029], ["O", 0.479, 0.6709, 0.5759], ["O", 0.3821, 0.2614, 0.4925], ["N", 0.3008, 0.4857, 0.6668], ["O", 0.6542, 0.9827, 0.9533], ["N", 0.1098, 0.0201, 0.8574], ["N", 0.6032, 0.599, 0.4875], ["O", 0.3394, 0.7959, 0.9464], ["Al", 0.8583, 0.0521, 0.6026], ["O", 0.5225, 0.7416, 0.9107], ["N", 0.5715, 0.0251, 0.6091], ["Si", 0.5406, 0.1591, 0.678], ["O", 0.2879, 0.1733, 0.8915], ["Al", 0.1143, 0.8646, 0.8708], ["Al", 0.6354, 0.3853, 0.6312], ["Si", 0.5848, 0.6759, 0.8726], ["O", 0.3816, 0.0303, 0.5273], ["O", 0.5277, 0.2319, 0.7208], ["N", 0.9509, 0.8664, 0.8643], ["N", 0.0449, 0.9049, 0.498], ["O", 0.9484, 0.0109, 0.9214], ["O", 0.3833, 0.0716, 0.7422], ["N", 0.6883, 0.6229, 0.7677], ["Al", 0.9683, 0.4474, 0.6943], ["N", 0.0556, 0.4215, 0.8023], ["Al", 0.8169, 0.5404, 0.7663], ["O", 0.116, 0.1728, 0.4699], ["O", 0.106, 0.4384, 0.7173], ["Al", 0.3372, 0.3134, 0.9047], ["Al", 0.9601, 0.8617, 0.9313], ["Si", 0.0398, 0.6216, 0.5819], ["Si", 0.0394, 0.2826, 0.809], ["Si", 0.4712, 0.8252, 0.6725], ["Al", 0.7817, 0.3544, 0.8099], ["O", 0.0368, 0.7115, 0.6175], ["N", 0.2696, 0.4429, 0.7653], ["Al", 0.8742, 0.0908, 0.7952], ["O", 0.7602, 0.6441, 0.6452], ["N", 0.8082, 0.0201, 0.7525], ["Al", 0.1448, 0.7507, 0.647], ["O", 0.3555, 0.7984, 0.8632], ["Si", 0.9931, 0.3255, 0.9016], ["O", 0.0395, 0.2516, 0.8621], ["Al", 0.6599, 0.991, 0.7446], ["Al", 0.9866, 0.5204, 0.8398], ["O", 0.6339, 0.8488, 0.7582], ["Si", 0.922, 0.9374, 0.7439], ["O", 0.2616, 0.6834, 0.6198], ["Al", 0.1357, 0.9671, 0.7984], ["O", 0.5761, 0.4717, 0.5567], ["Si", 0.3493, 0.9377, 0.7495], ["Al", 0.5755, 0.7031, 0.5324], ["Si", 0.5654, 0.0491, 0.9251], ["N", 0.9233, 0.5665, 0.728], ["O", 0.1471, 0.6776, 0.9919], ["Al", 0.1937, 0.6814, 0.8087], ["Al", 0.3457, 0.0708, 0.9251], ["N", 0.5091, 0.4674, 0.8036], ["Si", 0.2395, 0.5218, 0.8812], ["N", 0.5473, 0.5182, 0.6361], ["N", 0.9015, 0.2481, 0.7904], ["O", 0.8458, 0.4852, 0.818], ["O", 0.9808, 0.4528, 0.8872], ["N", 0.2361, 0.579, 0.9274], ["O", 0.2772, 0.0469, 0.6024], ["N", 0.7366, 0.3902, 0.7566], ["Si", 0.6249, 0.1574, 0.5945], ["Si", 0.4871, 0.527, 0.5877], ["O", 0.3608, 0.4869, 0.5832], ["N", 0.3671, 0.8795, 0.4666], ["O", 0.235, 0.0316, 0.9549], ["Al", 0.7784, 0.3656, 0.9414], ["O", 0.5702, 0.5414, 0.8782], ["O", 0.9289, 0.3613, 0.5684], ["N", 0.2088, 0.9414, 0.7484], ["O", 0.3626, 0.5348, 0.8588], ["O", 0.8063, 0.5259, 0.5154], ["O", 0.5373, 0.2001, 0.5592], ["O", 0.716, 0.6876, 0.8864], ["O", 0.35, 0.3491, 0.9576], ["O", 0.8649, 0.7289, 0.5019], ["O", 0.1175, 0.0822, 0.539], ["Al", 0.2498, 0.4055, 0.7079], ["Si", 0.6546, 0.9695, 0.6474], ["N", 0.4073, 0.1232, 0.6635], ["N", 0.6314, 0.1388, 0.8932], ["O", 0.4016, 0.891, 0.7917], ["Al", 0.8344, 0.2631, 0.5472], ["O", 0.2235, 0.3855, 0.8836], ["O", 0.4823, 0.5202, 0.7289], ["O", 0.8916, 0.6034, 0.5804], ["O", 0.9466, 0.5087, 0.6474], ["Si", 0.8355, 0.5455, 0.6249], ["N", 0.137, 0.8186, 0.8194], ["O", 0.4122, 0.236, 0.7912], ["Al", 0.0276, 0.2088, 0.6588], ["Al", 0.394, 0.5294, 0.7759], ["N", 0.5558, 0.7401, 0.8275], ["O", 0.5305, 0.84, 0.5227], ["O", 0.9968, 0.0024, 0.7831], ["O", 0.1104, 0.8161, 0.9216], ["O", 0.7249, 0.3209, 0.5099], ["Si", 0.0602, 0.3677, 0.5815], ["O", 0.1207, 0.9215, 0.5794], ["Al", 0.8454, 0.2857, 0.7374], ["O", 0.636, 0.3319, 0.933], ["O", 0.9188, 0.8725, 0.9837], ["O", 0.0893, 0.301, 0.6228], ["N", 0.097, 0.6836, 0.4559], ["Si", 0.4168, 0.8307, 0.9072], ["Al", 0.7625, 0.6527, 0.9362], ["Si", 0.6714, 0.7508, 0.7899], ["O", 0.156, 0.5862, 0.849], ["O", 0.2684, 0.263, 0.7222], ["N", 0.7644, 0.1645, 0.5815], ["N", 0.4708, 0.336, 0.8769], ["O", 0.7034, 0.3, 0.8527], ["Al", 0.607, 0.4909, 0.7624], ["O", 0.9057, 0.9748, 0.5605], ["Si", 0.4856, 0.1613, 0.761], ["O", 0.9339, 0.1931, 0.5138], ["O", 0.477, 0.6872, 0.6724], ["N", 0.9515, 0.7982, 0.7569], ["Si", 0.4076, 0.893, 0.5143], ["Al", 0.2497, 0.5198, 0.6163], ["N", 0.615, 0.0341, 0.6911], ["O", 0.1228, 0.3047, 0.5405], ["Si", 0.0697, 0.1996, 0.5161], ["Al", 0.2792, 0.283, 0.7769], ["Al", 0.2446, 0.9935, 0.5557], ["Al", 0.9753, 0.7904, 0.812], ["Al", 0.7749, 0.1729, 0.8773], ["O", 0.0941, 0.7371, 0.698], ["O", 0.7054, 0.6964, 0.5563], ["N", 0.4538, 0.9674, 0.9078], ["N", 0.6029, 0.241, 0.6397], ["Al", 0.2883, 0.139, 0.6954], ["N", 0.9335, 0.2918, 0.6939], ["O", 0.1561, 0.1207, 0.6712], ["Al", 0.469, 0.1617, 0.5155], ["Al", 0.4168, 0.032, 0.6215], ["O", 0.6076, 0.8291, 0.6571], ["Al", 0.8433, 0.7484, 0.8666], ["O", 0.8294, 0.3434, 0.9906], ["O", 0.793, 0.5115, 0.9438], ["Si", 0.8201, 0.6437, 0.5385], ["O", 0.3459, 0.675, 0.7949], ["O", 0.5671, 0.1101, 0.4769], ["N", 0.1152, 0.502, 0.5878], ["Al", 0.1359, 0.0203, 0.629], ["Si", 0.0112, 0.6789, 0.7354], ["O", 0.4083, 0.8673, 0.7118], ["Si", 0.4802, 0.4636, 0.8523], ["O", 0.7575, 0.44, 0.6129], ["Si", 0.0294, 0.9617, 0.5445], ["Si", 0.1281, 0.4853, 0.7654], ["Si", 0.5954, 0.2783, 0.8883], ["O", 0.6718, 0.6643, 0.9786], ["Si", 0.9601, 0.0093, 0.872], ["Al", 0.171, 0.1626, 0.8571], ["O", 0.9467, 0.6636, 0.8399], ["Al", 0.3619, 0.7632, 0.5934], ["O", 0.0574, 0.2974, 0.9429], ["O", 0.7784, 0.7895, 0.819], ["O", 0.173, 0.8949, 0.6571], ["O", 0.994, 0.0893, 0.6251], ["Si", 0.4197, 0.7779, 0.8188], ["Al", 0.6739, 0.4636, 0.517], ["Al", 0.4379, 0.5376, 0.6787], ["O", 0.8789, 0.7368, 0.9233], ["O", 0.5856, 0.0846, 0.7774], ["O", 0.859, 0.2743, 0.9087], ["O", 0.471, 0.1383, 0.9491], ["N", 0.8602, 0.0829, 0.8489], ["Al", 0.1183, 0.892, 0.7077], ["O", 0.9903, 0.9611, 0.703], ["O", 0.3201, 0.8464, 0.5509], ["Al", 0.0191, 0.7525, 0.4963], ["N", 0.1145, 0.6265, 0.767], ["Al", 0.6198, 0.6667, 0.6494], ["Al", 0.2065, 0.72, 0.9459], ["O", 0.0561, 0.682, 0.5395], ["O", 0.7843, 0.9636, 0.6355], ["O", 0.4064, 0.8667, 0.6306]]}, "definitions": "The barrier for holes is the channel's valence edge less the insulator's, and that for electrons is the insulator's conduction edge less the channel's. By our own rule, the glass's valence edge passes over one filled level for every 20 anions, which in oxides usually puts it 0.2 to 0.7 eV under the highest, and with nitrogen can put it further. Its conduction edge passes over up to as many empty levels that are spread over fewer than ten atoms.", "run_times": ["r²SCAN and HSE06 on the channel's crystal in our DFT code (8 atoms): 28 s on 16 vCPUs (AMD EPYC).", "melt, quench and vibrations of the glass with PET-MAD, 6 runs (124 atoms): 3,126 to 3,215 s each on 4 vCPUs (AMD EPYC).", "r²SCAN relaxation of the glass in our DFT code, 6 runs (124 atoms): 217 to 723 s each on 16 vCPUs (AMD EPYC).", "levels of the glass in our DFT code, once with HSE06 and twice with dielectric-dependent PBE0, 6 runs (124 atoms): 172 to 326 s each on 16 vCPUs (AMD EPYC, Intel Xeon).", "melt and quench of the insulator on the channel with PET-MAD, 10 runs (272 atoms): 812 to 1,761 s each on 16 vCPUs (AMD EPYC, Intel Xeon).", "r²SCAN relaxation of the stack in our DFT code, 10 runs (272 atoms): 129 to 688 s each on 16 vCPUs (AMD EPYC, Intel Xeon)."]}